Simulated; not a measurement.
{"formula": "TiRuIr6", "space_group": "P4/mmm", "property": "optical response and colour of a metal", "method": {"name": "r²SCAN", "program": "dft", "known_error": "In our tests on 21 metals, its reflectance near 633 nm missed the measured one by 4 percentage points in the median, but by 19 to 28 in copper, TiN and AuAl₂, and in an earlier test by 38 in VN."}, "notes": ["The spectrum is that of independent particles, without local fields or spin–orbit coupling. The free electrons' damping isn't calculated, but taken as 0.1 eV. The transitions between bands are smeared by 0.1 eV, and their lifetimes, which would smooth peaks and dips, are left out.", "A reflectance is a flat surface's at normal incidence, and the colour is that of its mirror reflection in daylight. They and ε are means over polarisations. The film is free-standing and has that mean ε, and the sunlight is AM1.5G. The sphere is far smaller than the wavelength, and a value for a range is a mean over photon energy. The dip is the lowest clear local minimum from 390 to 750 nm, and its place is only rough.", "The lowest plasmon is taken as the first energy at which ε₁ rises through zero with an ε₂ under 2, or under 5 if that zero is sharp."], "values": {"unscreened_plasma_energy_of_free_electrons_eV": 5.93, "polarisation_of_plasmon_and_onset": "none, as they are those of the mean ε", "lowest_plasmon_eV": null, "interband_onset_eV": null, "reflectance_percent": {"450 nm": 69, "550 nm": 67, "633 nm": 64, "650 nm": 66}, "permittivity_at_633_nm": {"ε1": -4.3, "ε2": 35}, "dip_in_reflectance": {"wavelength_nm": 610, "reflectance_percent": 64}, "interband_ε2": {"0.5 eV": 140, "0.75 eV": 87, "1 eV": 64, "1.25 eV": 53, "1.5 eV": 47, "2 eV": 35, "3 eV": 27, "5 eV": 8.9}, "plasmonic_quality_−ε1/ε2_at_633_nm": 0.12, "colour_CIELAB": {"L*": 85, "a*": -1, "b*": -2, "C*": 3}, "sunlight_absorbed_by_an_opaque_piece_percent": 29, "daylight_through_a_10_nm_film_percent": 9, "width_of_hyperbolic_range_eV": 0.0, "absorption_of_a_small_sphere_in_water_um2_per_um3": {"400 to 700 nm": 7.2, "700 to 1350 nm": 2.7}, "mean_interband_ε2_from_800_to_2500_nm": 72}, "structure": {"cell": {"a": 5.433, "c": 3.845}, "sites": [["Ti", "1a", 0, 0, 0], ["Ru", "1c", 0.5, 0.5, 0], ["Ir", "2f", 0, 0.5, 0], ["Ir", "4k", 0.2538, 0.2538, 0.5]], "relaxed_in": "r²SCAN", "starting_structure": "a calculated one from the Alexandria database"}, "ground_state": {"method": "r²SCAN", "program": "dft", "energy_above_hull_meV_per_atom": 39, "magnetic_order": "none"}, "notes_on_the_results": {"notes": ["The free electrons' plasma energy is 5.93 eV (5.9 across c and 6.0 along c). The mean ε₁ first rises through zero at 9.02 eV, but with an ε₂ of 3.3 that is too damped to count as a plasmon. With such a loss a zero counts only if its width is under a fifth of its energy, and this one's width is 3.28 eV. The mean ε has no plasmon up to 24 eV.", "The mean ε₂ of the transitions between bands is already over 1 at 0.3 eV, the lowest energy that is looked at, so no onset is given.", "At 633 nm, depending on the polarisation, it reflects 63% across c and 68% along c, a contrast of 5 points.", "The absorption of a small sphere of it in water has no strong, clear peak between 0.5 and 5 eV, but rises to 43 μm² per μm³ by 5 eV. The sphere's plasmon needs ε₁ near −3.5 and a small ε₂.", "From 2.00 eV to 2.19 eV, ε₁ is negative for one polarisation and positive for another. But to count as hyperbolic it has to be larger in size than ε₂ in both, and no such range is 0.05 eV wide. Within that stretch it comes nearest at 2.08 eV, where ε is 3.1 + 38i across c and −7.1 + 37i along c."]}, "run_times": {"this_property": ["r²SCAN single point with independent-particle optics (8 atoms, 504 k-points, 252-point k-mesh for the optics, 144 bands, k·p interpolation between the k-points): 2.9 min on 4 vCPUs (Intel Xeon)."]}}